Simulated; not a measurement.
{"formula": "TlReF6", "space_group": "R-3m", "property": "refractive index and optical absorption", "method": {"name": "r²SCAN by independent particles, moved to HSE06's gap, without excitons, local fields, phonons or spin–orbit coupling", "program": "dft", "known_error": "In our test on PbTe, whose gap spin–orbit coupling nearly closes, this method falsely made it a solar cell of 28% efficiency."}, "notes": ["Spin–orbit coupling, which is left out, may change the gap and this spectrum.", "The onsets share the error of HSE06's gap. In our one test on a magnet of a 4d or 5d metal HSE06's gap was about 2 eV wider than the measured one, and in 44 magnetic insulators of 3d metals it missed by 0.7 eV on average.", "Coordinates of k are in the reciprocal axes of the conventional cell.", "The remaining notes are on the crystal's structure and ground state.", "With spin–orbit coupling a gap in r²SCAN is usually too narrow, so it needn't be nearer the real one than the gap without.", "The magnetic orders were compared without spin–orbit coupling, which is strong on Re, and can change which is lowest.", "r²SCAN can choose the wrong magnetic order, or give one to a crystal that really has none."], "caution": "Some of these results are doubtful; see the notes after them.", "structure": {"cell": {"a": 5.504, "c": 15.548}, "sites": [["Tl", "3a", 0, 0, 0], ["Re", "3b", 0, 0, 0.5], ["F", "18h", 0.1588, 0.8412, 0.427]], "relaxed_in": "r²SCAN", "starting_structure": "a calculated one from the Alexandria database"}, "values": {"refractive_index_at_long_wavelengths": 1.69, "electronic_permittivity": 2.86, "refractive_index_at_589_nm": 1.04, "refractive_index_at_589_nm_by_polarisation": {"across c": 0.84, "along c": 1.44}, "birefringence_at_long_wavelengths": 0.009, "birefringence_at_589_nm": 0.602, "abbe_number": null, "onset_of_direct_absorption_at_1_per_μm_eV": 1.97, "onset_above_band_gap_eV": 0.16, "onset_of_direct_absorption_at_10_per_μm_eV": 1.97, "direct_absorption_at_589_nm_per_μm": 9.4, "efficiency_of_an_ideal_solar_cell_0.5_μm_thick_by_direct_absorption_percent": 5.2}, "ground_state": {"method": "r²SCAN", "program": "dft", "energy_above_hull_meV_per_atom": 23, "magnetic_order": "ferromagnetic", "kind_of_order_is_decided_in_this_method": false}, "notes_on_the_results": {"notes": ["Spin–orbit coupling takes much of r²SCAN's gap, so this spectrum, which lacks it, may be far from the real one.", "Every transition is moved up by 1.45 eV, which makes the least direct gap 1.97 eV, as in HSE06. The band gap in HSE06 is 1.81 eV, and without phonons nothing is absorbed between the two.", "The transition across r²SCAN's least direct gap, at a point near k = (0.31, 0.33, 0.37), is weak: its Kane energy 2|p|²/m is 0.01 eV, as a mean over polarisations. No transition at that point up to 3.0 eV higher has a mean Kane energy of 1 eV. But absorption is strong just above that gap, so the transition across the least direct gap doesn't describe the edge.", "Up to 9 eV, the mean ε₂, smoothed by 0.1 eV, has 5 peaks, of which the lowest in energy and the most prominent are 1.4 at 2.0 eV, 2.5 at 6.5 eV, 1.9 at 7.3 eV and 2.6 at 8.2 eV.", "Light of 589 nm lies above the direct gap, so the index there is the real part of a complex one, which we haven't tested and which can change fast with the wavelength. The mean index doesn't rise from 656 nm to 486, where it is 1.96 and 1.63, so it has no Abbe number.", "The mean indices, the absorption, its onsets and the efficiency are from n and k averaged over the three principal polarisations, whose permittivities are the eigenvalues of the complex tensor. The electronic permittivity is the mean of those eigenvalues in the static limit, and so needn't be the mean index squared. At 589 nm the three polarisations have indices of 0.84, 0.84 and 1.44, and coefficients 4πk/λ of 13, 13 and 2.3 per μm. Where the polarisations differ much, a real film or powder can be far from their mean, depending on its grains' size and orientation.", "Sunlight (AM1.5G) offers 19.3 mA/cm² above the band gap of 1.81 eV, of which a film 500 nm thick on a mirror, with no reflection at its front, absorbs 3.9 by direct transitions. With only the radiative loss of a perfect absorber with that gap, a film's efficiency would be 5.2%. That is as uncertain as the absorption near the edge.", "The shift exceeds the gap that it corrects, so the strength of the absorption near the edge is uncertain. Where that absorption is strong, the index is uncertain too, even at long wavelengths. In a magnet one shift for all transitions is crude, and those within an ion's own shell, which colour many such crystals, are missing. With Tl, spin–orbit coupling could lower the edge by anything from almost nothing to about 1.2 eV, and no value from this spectrum is corrected for that. If p, d or f levels of Tl and Re form a band edge, spin–orbit coupling mixes them, which can brighten a weak or forbidden transition, though not one that parity forbids.", "The remaining notes are on the crystal's structure and ground state.", "The crystal lies 23 meV per atom above another structure of this formula, one from Alexandria in space group R-3m too but with its atoms arranged differently.", "The magnetic order is undecided, since the lowest states are too close to rank with confidence.", "The gap depends on the order: in r²SCAN and on the same k-points, another state, with opposed spins and no net moment, has a gap that is 0.09 eV wider.", "Without a U, the gap in r²SCAN of a compound with moments on an open d shell can be several times too narrow."]}, "run_times": {"this_property": ["HSE06 single point with band energies (8 atoms, 4×4×4 k-mesh, bands at 3 k-points, spin-polarised): 13 s on 16 vCPUs (AMD EPYC).", "r²SCAN single point with independent-particle optics (8 atoms, 400 k-points, 69 bands, k·p interpolation between the k-points, spin-polarised): 69 s on 4 vCPUs (Intel Xeon).", "r²SCAN single point with independent-particle optics (8 atoms, 400 k-points, 1 k-point for the optics, 17 empty bands, spin-polarised): 45 s on 4 vCPUs (Intel Xeon).", "Together these used 11 vCPU-minutes."]}}